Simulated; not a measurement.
{"material": "amorphous Al₀.₉Ga₀.₁O₁.₅ on 4H-SiC", "family": "amorphous insulators on GaN and silicon carbide", "design": {"channel": "4H-SiC", "host": "Al", "guest": "Ga", "share": 0.1, "nitrogen": 0}, "what": "one periodic stack of amorphous Al₀.₉Ga₀.₁O₁.₅ and 4H-SiC(0001), with two interfaces", "formula": "Al41Ga5C120H24O81Si120", "method": "Quenched from the melt with the learned potential PET-MAD, and partly relaxed in r²SCAN with the channel's inner planes held. The barriers use this stack's line-up, HSE06 edges for the channel, and dielectric-dependent PBE0 edges for the vibrating glass. The channel is two mirrored halves, whose backs are capped with hydrogen and face each other across a gap.", "check_against_measurements": {"summary": "Barriers for holes were compared with 18 photoemission values from three groups, mostly of simple oxides on GaN. A change of insulator within one group's values was 0.63 eV off, against 1.03 eV for predicting no change, but among the metal oxides alone it was hardly better than predicting no change. Barriers for electrons failed the same check (1.6 eV off, no better than no change), and oxynitrides, the interface's own dipole and the other properties are unchecked.", "properties": {"barrier for holes": {"bar": "missed, with an error in a change of 0.63 eV, where 0.5 was allowed and predicting no change gives 1.03", "least_change_taken_as_resolved": "0.65 eV"}}, "failed": {"barrier for electrons": "an error in a change of 1.63 eV, against a bar of 0.50 and 1.60 for predicting no change"}}, "caveats": ["The hybrid's gaps of these glasses can miss those of real films by about 2 eV either way. Silica's is 9.9 eV against a measured 8.9 (Afanas'ev and Stesmans, 2000), and MgO's barriers on GaN are 2.3 eV for holes and 0.1 for electrons, against a measured 1.2 and 2.8 (Supardan and colleagues, 2019)."], "caution": "Some of these results are doubtful; see the notes after them.", "against_photoemission": "This very pair wasn't compared. In the check's Al₂O₃ on 4H-SiC, the insulator's conduction edge over the channel's valence edge is 0.82 eV below one group's measured value, and the barrier for holes is 0.71 eV above one group's measured value. This design may miss by another amount.", "quench_ps": 14.1, "barriers_ev": {"electrons": 0.087, "holes": 3.575}, "r2scan_gap_at_one_k_point_ev": 2.175, "largest_force_left_ev_angstrom": 0.081, "structure_from_learned_potential": {"lattice_angstrom": [[9.228, 5.328, 0.0], [-9.228, 5.328, 0.0], [0.0, 0.0, 44.63]], "sites_fractional": [["Si", 0.0006, 0.5036, 0.613], ["Si", 0.1625, 0.8314, 0.6158], ["Si", 0.9974, 0.0037, 0.6136], ["Si", 0.1671, 0.3367, 0.6143], ["Si", 0.3348, 0.6658, 0.6149], ["Si", 0.3328, 0.1686, 0.6146], ["Si", 0.5013, 0.5016, 0.6145], ["Si", 0.6676, 0.8386, 0.6129], ["Si", 0.4997, 0.0006, 0.6159], ["Si", 0.668, 0.3352, 0.6159], ["Si", 0.8304, 0.6703, 0.6146], ["Si", 0.8366, 0.1711, 0.6145], ["C", 0.1691, 0.6705, 0.6004], ["C", 0.3308, 0.9992, 0.6017], ["C", 0.1656, 0.1688, 0.6005], ["C", 0.3342, 0.4997, 0.6002], ["C", 0.4987, 0.8348, 0.6004], ["C", 0.501, 0.3339, 0.6007], ["C", 0.6663, 0.6692, 0.5999], ["C", 0.8344, 0.0044, 0.5991], ["C", 0.6672, 0.1682, 0.6014], ["C", 0.8317, 0.5036, 0.6006], ["C", 0.9984, 0.8357, 0.601], ["C", 0.0016, 0.3368, 0.5997], ["Si", 0.1676, 0.6679, 0.558], ["Si", 0.3328, 0.9994, 0.5585], ["Si", 0.1664, 0.1672, 0.5579], ["Si", 0.3333, 0.4997, 0.5579], ["Si", 0.4994, 0.8336, 0.558], ["Si", 0.5003, 0.3333, 0.5582], ["Si", 0.6666, 0.6667, 0.5577], ["Si", 0.8336, 0.001, 0.5574], ["Si", 0.6666, 0.1669, 0.5585], ["Si", 0.8324, 0.5005, 0.558], ["Si", 0.9996, 0.8335, 0.558], ["Si", 0.0003, 0.3338, 0.5576], ["C", 0.1667, 0.5, 0.5436], ["C", 0.3333, 0.8333, 0.5436], ["C", 0.1667, 1.0, 0.5436], ["C", 0.3333, 0.3333, 0.5436], ["C", 0.5, 0.6667, 0.5436], ["C", 0.5, 0.1667, 0.5436], ["C", 0.6667, 0.5, 0.5436], ["C", 0.8333, 0.8333, 0.5436], ["C", 0.6667, 1.0, 0.5436], ["C", 0.8333, 0.3333, 0.5436], ["C", 0.0, 0.6667, 0.5436], ["C", 0.0, 0.1667, 0.5436], ["Si", 0.1667, 0.5, 0.5012], ["Si", 0.3333, 0.8333, 0.5012], ["Si", 0.1667, 1.0, 0.5012], ["Si", 0.3333, 0.3333, 0.5012], ["Si", 0.5, 0.6667, 0.5012], ["Si", 0.5, 0.1667, 0.5012], ["Si", 0.6667, 0.5, 0.5012], ["Si", 0.8333, 0.8333, 0.5012], ["Si", 0.6667, 1.0, 0.5012], ["Si", 0.8333, 0.3333, 0.5012], ["Si", 0.0, 0.6667, 0.5012], ["Si", 0.0, 0.1667, 0.5012], ["C", 0.1667, 0.6667, 0.4871], ["C", 0.3333, 0.0, 0.4871], ["C", 0.1667, 0.1667, 0.4871], ["C", 0.3333, 0.5, 0.4871], ["C", 0.5, 0.8333, 0.4871], ["C", 0.5, 0.3333, 0.4871], ["C", 0.6667, 0.6667, 0.4871], ["C", 0.8333, 0.0, 0.4871], ["C", 0.6667, 0.1667, 0.4871], ["C", 0.8333, 0.5, 0.4871], ["C", 0.0, 0.8333, 0.4871], ["C", 0.0, 0.3333, 0.4871], ["Si", 0.1667, 0.6667, 0.4448], ["Si", 0.3333, 0.0, 0.4448], ["Si", 0.1667, 0.1667, 0.4448], ["Si", 0.3333, 0.5, 0.4448], ["Si", 0.5, 0.8333, 0.4448], ["Si", 0.5, 0.3333, 0.4448], ["Si", 0.6667, 0.6667, 0.4448], ["Si", 0.8333, 0.0, 0.4448], ["Si", 0.6667, 0.1667, 0.4448], ["Si", 0.8333, 0.5, 0.4448], ["Si", 0.0, 0.8333, 0.4448], ["Si", 0.0, 0.3333, 0.4448], ["C", 1.0, 0.5, 0.4308], ["C", 0.1667, 0.8333, 0.4308], ["C", 0.0, 0.0, 0.4308], ["C", 0.1667, 0.3333, 0.4308], ["C", 0.3333, 0.6667, 0.4308], ["C", 0.3333, 0.1667, 0.4308], ["C", 0.5, 0.5, 0.4308], ["C", 0.6667, 0.8333, 0.4308], ["C", 0.5, 1.0, 0.4308], ["C", 0.6667, 0.3333, 0.4308], ["C", 0.8333, 0.6667, 0.4308], ["C", 0.8333, 0.1667, 0.4308], ["Si", 1.0, 0.5, 0.3884], ["Si", 0.1667, 0.8333, 0.3884], ["Si", 0.0, 0.0, 0.3884], ["Si", 0.1667, 0.3333, 0.3884], ["Si", 0.3333, 0.6667, 0.3884], ["Si", 0.3333, 0.1667, 0.3884], ["Si", 0.5, 0.5, 0.3884], ["Si", 0.6667, 0.8333, 0.3884], ["Si", 0.5, 1.0, 0.3884], ["Si", 0.6667, 0.3333, 0.3884], ["Si", 0.8333, 0.6667, 0.3884], ["Si", 0.8333, 0.1667, 0.3884], ["C", 0.1667, 0.6667, 0.3742], ["C", 0.3333, 0.0, 0.3742], ["C", 0.1667, 0.1667, 0.3742], ["C", 0.3333, 0.5, 0.3742], ["C", 0.5, 0.8333, 0.3742], ["C", 0.5, 0.3333, 0.3742], ["C", 0.6667, 0.6667, 0.3742], ["C", 0.8333, 0.0, 0.3742], ["C", 0.6667, 0.1667, 0.3742], ["C", 0.8333, 0.5, 0.3742], ["C", 0.0, 0.8333, 0.3742], ["C", 0.0, 0.3333, 0.3742], ["H", 0.1667, 0.6667, 0.3503], ["H", 0.3333, 0.0, 0.3503], ["H", 0.1667, 0.1667, 0.3503], ["H", 0.3333, 0.5, 0.3503], ["H", 0.5, 0.8333, 0.3503], ["H", 0.5, 0.3333, 0.3503], ["H", 0.6667, 0.6667, 0.3503], ["H", 0.8333, 0.0, 0.3503], ["H", 0.6667, 0.1667, 0.3503], ["H", 0.8333, 0.5, 0.3503], ["H", 0.0, 0.8333, 0.3503], ["H", 0.0, 0.3333, 0.3503], ["Si", 0.003, 0.5027, 0.0012], ["Si", 0.1667, 0.8328, 0.0021], ["Si", 0.0009, 0.999, 0.0013], ["Si", 0.1706, 0.3382, 0.0002], ["Si", 0.3326, 0.6699, 0.002], ["Si", 0.3341, 0.1658, 0.9988], ["Si", 0.4963, 0.5049, 0.9976], ["Si", 0.6716, 0.8364, 0.9995], ["Si", 0.5002, 0.9958, 0.9964], ["Si", 0.6727, 0.3447, 0.9961], ["Si", 0.8354, 0.6683, 0.0011], ["Si", 0.8379, 0.1702, 0.9994], ["C", 0.1664, 0.6681, 0.0156], ["C", 0.3365, 0.0001, 0.0135], ["C", 0.168, 0.1687, 0.0135], ["C", 0.3335, 0.5028, 0.0148], ["C", 0.5037, 0.8351, 0.0136], ["C", 0.5012, 0.337, 0.0112], ["C", 0.6667, 0.6671, 0.0135], ["C", 0.8361, 0.0036, 0.0142], ["C", 0.6671, 0.1698, 0.0105], ["C", 0.8365, 0.5026, 0.0141], ["C", 0.001, 0.8341, 0.0156], ["C", 0.0019, 0.3355, 0.0142], ["Si", 0.1663, 0.6668, 0.0573], ["Si", 0.3347, 0.0004, 0.056], ["Si", 0.1671, 0.1672, 0.0562], ["Si", 0.3338, 0.5003, 0.0566], ["Si", 0.5011, 0.8341, 0.0561], ["Si", 0.5005, 0.3342, 0.055], ["Si", 0.6659, 0.6663, 0.056], ["Si", 0.8337, 0.0007, 0.0565], ["Si", 0.6661, 0.1673, 0.0548], ["Si", 0.8334, 0.4999, 0.0564], ["Si", 0.0001, 0.8334, 0.0572], ["Si", 0.0001, 0.3335, 0.0565], ["C", 0.1667, 0.5, 0.0704], ["C", 0.3333, 0.8333, 0.0704], ["C", 0.1667, 1.0, 0.0704], ["C", 0.3333, 0.3333, 0.0704], ["C", 0.5, 0.6667, 0.0704], ["C", 0.5, 0.1667, 0.0704], ["C", 0.6667, 0.5, 0.0704], ["C", 0.8333, 0.8333, 0.0704], ["C", 0.6667, 1.0, 0.0704], ["C", 0.8333, 0.3333, 0.0704], ["C", 0.0, 0.6667, 0.0704], ["C", 0.0, 0.1667, 0.0704], ["Si", 0.1667, 0.5, 0.1128], ["Si", 0.3333, 0.8333, 0.1128], ["Si", 0.1667, 1.0, 0.1128], ["Si", 0.3333, 0.3333, 0.1128], ["Si", 0.5, 0.6667, 0.1128], ["Si", 0.5, 0.1667, 0.1128], ["Si", 0.6667, 0.5, 0.1128], ["Si", 0.8333, 0.8333, 0.1128], ["Si", 0.6667, 1.0, 0.1128], ["Si", 0.8333, 0.3333, 0.1128], ["Si", 0.0, 0.6667, 0.1128], ["Si", 0.0, 0.1667, 0.1128], ["C", 0.1667, 0.6667, 0.127], ["C", 0.3333, 0.0, 0.127], ["C", 0.1667, 0.1667, 0.127], ["C", 0.3333, 0.5, 0.127], ["C", 0.5, 0.8333, 0.127], ["C", 0.5, 0.3333, 0.127], ["C", 0.6667, 0.6667, 0.127], ["C", 0.8333, 0.0, 0.127], ["C", 0.6667, 0.1667, 0.127], ["C", 0.8333, 0.5, 0.127], ["C", 0.0, 0.8333, 0.127], ["C", 0.0, 0.3333, 0.127], ["Si", 0.1667, 0.6667, 0.1693], ["Si", 0.3333, 0.0, 0.1693], ["Si", 0.1667, 0.1667, 0.1693], ["Si", 0.3333, 0.5, 0.1693], ["Si", 0.5, 0.8333, 0.1693], ["Si", 0.5, 0.3333, 0.1693], ["Si", 0.6667, 0.6667, 0.1693], ["Si", 0.8333, 0.0, 0.1693], ["Si", 0.6667, 0.1667, 0.1693], ["Si", 0.8333, 0.5, 0.1693], ["Si", 0.0, 0.8333, 0.1693], ["Si", 0.0, 0.3333, 0.1693], ["C", 1.0, 0.5, 0.1832], ["C", 0.1667, 0.8333, 0.1832], ["C", 0.0, 0.0, 0.1832], ["C", 0.1667, 0.3333, 0.1832], ["C", 0.3333, 0.6667, 0.1832], ["C", 0.3333, 0.1667, 0.1832], ["C", 0.5, 0.5, 0.1832], ["C", 0.6667, 0.8333, 0.1832], ["C", 0.5, 1.0, 0.1832], ["C", 0.6667, 0.3333, 0.1832], ["C", 0.8333, 0.6667, 0.1832], ["C", 0.8333, 0.1667, 0.1832], ["Si", 1.0, 0.5, 0.2257], ["Si", 0.1667, 0.8333, 0.2257], ["Si", 0.0, 0.0, 0.2257], ["Si", 0.1667, 0.3333, 0.2257], ["Si", 0.3333, 0.6667, 0.2257], ["Si", 0.3333, 0.1667, 0.2257], ["Si", 0.5, 0.5, 0.2257], ["Si", 0.6667, 0.8333, 0.2257], ["Si", 0.5, 1.0, 0.2257], ["Si", 0.6667, 0.3333, 0.2257], ["Si", 0.8333, 0.6667, 0.2257], ["Si", 0.8333, 0.1667, 0.2257], ["C", 0.1667, 0.6667, 0.2398], ["C", 0.3333, 0.0, 0.2398], ["C", 0.1667, 0.1667, 0.2398], ["C", 0.3333, 0.5, 0.2398], ["C", 0.5, 0.8333, 0.2398], ["C", 0.5, 0.3333, 0.2398], ["C", 0.6667, 0.6667, 0.2398], ["C", 0.8333, 0.0, 0.2398], ["C", 0.6667, 0.1667, 0.2398], ["C", 0.8333, 0.5, 0.2398], ["C", 0.0, 0.8333, 0.2398], ["C", 0.0, 0.3333, 0.2398], ["H", 0.1667, 0.6667, 0.2638], ["H", 0.3333, 0.0, 0.2638], ["H", 0.1667, 0.1667, 0.2638], ["H", 0.3333, 0.5, 0.2638], ["H", 0.5, 0.8333, 0.2638], ["H", 0.5, 0.3333, 0.2638], ["H", 0.6667, 0.6667, 0.2638], ["H", 0.8333, 0.0, 0.2638], ["H", 0.6667, 0.1667, 0.2638], ["H", 0.8333, 0.5, 0.2638], ["H", 0.0, 0.8333, 0.2638], ["H", 0.0, 0.3333, 0.2638], ["Al", 0.1653, 0.9876, 0.9477], ["Al", 0.8274, 0.8223, 0.9434], ["O", 0.7953, 0.5881, 0.8554], ["O", 0.3889, 0.1286, 0.8116], ["O", 0.6987, 0.8521, 0.9633], ["O", 0.6019, 0.6352, 0.7529], ["O", 0.084, 0.7951, 0.8107], ["O", 0.926, 0.832, 0.7511], ["O", 0.7445, 0.6723, 0.9156], ["O", 0.1766, 0.4453, 0.7522], ["Al", 0.9532, 0.8517, 0.824], ["Al", 0.7036, 0.2199, 0.8866], ["O", 0.8604, 0.2753, 0.8619], ["Al", 0.8132, 0.0892, 0.9275], ["O", 0.0017, 0.5087, 0.6487], ["O", 0.5103, 0.0585, 0.7608], ["Al", 0.7795, 0.5266, 0.9328], ["O", 0.1763, 0.3584, 0.9633], ["O", 0.3895, 0.0515, 0.7067], ["O", 0.1208, 0.9505, 0.9115], ["O", 0.7896, 0.5209, 0.7569], ["Al", 0.951, 0.6851, 0.8794], ["O", 0.1862, 0.4679, 0.8596], ["O", 0.0834, 0.6489, 0.8624], ["O", 0.2202, 0.6083, 0.8054], ["O", 0.5833, 0.1989, 0.8566], ["O", 0.4966, 0.3161, 0.7634], ["Al", 0.7773, 0.1163, 0.7308], ["O", 0.0942, 0.1668, 0.7558], ["O", 0.6792, 0.8512, 0.6486], ["O", 0.0762, 0.3002, 0.7041], ["Al", 0.536, 0.9185, 0.7718], ["O", 0.6724, 0.1649, 0.705], ["O", 0.5414, 0.9432, 0.8131], ["O", 0.714, 0.2428, 0.8011], ["O", 0.9686, 0.6256, 0.9168], ["O", 0.8582, 0.9606, 0.9152], ["Al", 0.5515, 0.1199, 0.8197], ["O", 0.3669, 0.5115, 0.7087], ["O", 0.1306, 0.8156, 0.6533], ["Ga", 0.6263, 0.4093, 0.8656], ["Al", 0.0362, 0.3006, 0.8744], ["O", 0.578, 0.4295, 0.8229], ["O", 0.3318, 0.1755, 0.6507], ["O", 0.641, 0.4481, 0.7041], ["O", 0.4724, 0.6326, 0.8201], ["Al", 0.2342, 0.6476, 0.8828], ["O", 0.3801, 0.7702, 0.8618], ["O", 0.9823, 0.7205, 0.7015], ["Al", 0.6073, 0.6791, 0.8939], ["O", 0.5125, 0.5081, 0.6509], ["O", 0.7056, 0.3779, 0.9014], ["O", 0.498, 0.9996, 0.6522], ["Al", 0.4728, 0.8831, 0.9252], ["O", 0.6624, 0.7165, 0.6999], ["O", 0.7125, 0.949, 0.7589], ["Ga", 0.2856, 0.1255, 0.6878], ["O", 0.6985, 0.3853, 0.9607], ["Al", 0.229, 0.6178, 0.7655], ["Al", 0.7552, 0.7998, 0.7671], ["Al", 0.5183, 0.7994, 0.8394], ["O", 0.0007, 0.9731, 0.9644], ["O", 0.6475, 0.0558, 0.9091], ["Al", 0.4981, 0.6864, 0.7238], ["O", 0.6577, 0.7896, 0.8604], ["O", 0.9317, 0.4781, 0.808], ["O", 0.9501, 0.2623, 0.9116], ["Al", 0.8732, 0.303, 0.8235], ["Ga", 0.0185, 0.0054, 0.889], ["O", 0.1619, 0.3346, 0.6523], ["Al", 0.139, 0.6771, 0.9396], ["Ga", 0.6408, 0.6249, 0.8351], ["O", 0.0702, 0.0278, 0.8086], ["O", 0.5273, 0.5095, 0.8749], ["Ga", 0.2129, 0.9815, 0.7983], ["O", 0.5406, 0.8666, 0.7046], ["O", 0.8999, 0.4503, 0.7027], ["Al", 0.6966, 0.8843, 0.6854], ["Al", 0.6152, 0.478, 0.7426], ["O", 0.8665, 0.1867, 0.9624], ["O", 0.4918, 0.7165, 0.9175], ["Al", 0.7251, 0.3412, 0.6892], ["Al", 0.0793, 0.0073, 0.7398], ["Al", 0.6558, 0.5806, 0.6756], ["O", 0.8403, 0.6774, 0.9643], ["O", 0.9912, 0.2515, 0.812], ["Al", 0.2225, 0.3338, 0.7297], ["O", 0.9715, 0.8513, 0.8626], ["O", 0.3323, 0.6479, 0.6509], ["Al", 0.253, 0.505, 0.6765], ["O", 0.1662, 0.5792, 0.6994], ["O", 0.1873, 0.5217, 0.9188], ["Al", 0.0419, 0.3714, 0.9428], ["O", 0.284, 0.7891, 0.9141], ["O", 0.8449, 0.042, 0.7022], ["O", 0.4754, 0.5213, 0.9617], ["O", 0.0788, 0.1685, 0.8692], ["Al", 0.2859, 0.4999, 0.825], ["O", 0.4132, 0.7423, 0.7562], ["O", 0.0927, 0.9988, 0.7004], ["O", 0.8556, 0.1753, 0.6507], ["Al", 0.0013, 0.8518, 0.6724], ["Al", 0.9494, 0.6742, 0.7398], ["Al", 0.9873, 0.1701, 0.6732], ["Al", 0.408, 0.1306, 0.7436], ["Al", 0.4341, 0.3146, 0.8011], ["O", 0.0708, 0.6186, 0.7528], ["Al", 0.3596, 0.5676, 0.9417], ["O", 0.4943, 0.9708, 0.9603], ["O", 0.0189, 0.5077, 0.9635], ["O", 0.3189, 0.2389, 0.7214], ["Al", 0.0978, 0.1987, 0.7951], ["Al", 0.5112, 0.0072, 0.6903], ["O", 0.8749, 0.2922, 0.7491], ["Al", 0.8247, 0.3907, 0.7748], ["O", 0.2807, 0.3402, 0.8059], ["O", 0.2279, 0.0017, 0.7578], ["O", 0.8286, 0.6861, 0.6534], ["O", 0.7821, 0.7704, 0.8058], ["Al", 0.0328, 0.4311, 0.7245], ["O", 0.1577, 0.8254, 0.9645], ["O", 0.9934, 0.0053, 0.6518], ["O", 0.6759, 0.3439, 0.6525], ["Al", 0.0829, 0.6338, 0.8228], ["O", 0.3109, 0.1395, 0.9629], ["O", 0.3122, 0.6704, 0.9655], ["Al", 0.0391, 0.6109, 0.6805]]}, "structure_after_r2scan": {"lattice_angstrom": [[9.228, 5.328, 0.0], [-9.228, 5.328, 0.0], [0.0, 0.0, 44.63]], "sites_fractional": [["Si", 0.9999, 0.5042, 0.6126], ["Si", 0.1641, 0.8354, 0.6153], ["Si", 0.9954, 0.0006, 0.6144], ["Si", 0.1675, 0.3364, 0.6146], ["Si", 0.3334, 0.6646, 0.6152], ["Si", 0.3319, 0.1666, 0.6151], ["Si", 0.4987, 0.4998, 0.614], ["Si", 0.6659, 0.836, 0.613], ["Si", 0.4973, 0.9972, 0.6146], ["Si", 0.6667, 0.3347, 0.6146], ["Si", 0.8289, 0.6666, 0.6138], ["Si", 0.8363, 0.1695, 0.6148], ["C", 0.169, 0.6712, 0.6006], ["C", 0.3313, 0.0, 0.6008], ["C", 0.1643, 0.1665, 0.6012], ["C", 0.3334, 0.4998, 0.5998], ["C", 0.4978, 0.8323, 0.6001], ["C", 0.499, 0.3326, 0.6006], ["C", 0.6651, 0.6673, 0.5999], ["C", 0.8331, 0.0024, 0.5996], ["C", 0.6665, 0.1669, 0.6016], ["C", 0.8308, 0.5016, 0.5998], ["C", 0.9967, 0.8336, 0.6009], ["C", 0.0007, 0.3362, 0.6], ["Si", 0.168, 0.6682, 0.5581], ["Si", 0.3328, 0.9996, 0.5582], ["Si", 0.1661, 0.1666, 0.5582], ["Si", 0.3333, 0.4999, 0.5578], ["Si", 0.4991, 0.8327, 0.5579], ["Si", 0.4996, 0.3328, 0.558], ["Si", 0.6663, 0.6665, 0.5576], ["Si", 0.8336, 0.0008, 0.5576], ["Si", 0.6667, 0.1667, 0.5584], ["Si", 0.8323, 0.5002, 0.5576], ["Si", 0.9992, 0.8332, 0.5579], ["Si", 0.0002, 0.3336, 0.5578], ["C", 0.1667, 0.5, 0.5436], ["C", 0.3333, 0.8333, 0.5436], ["C", 0.1667, 1.0, 0.5436], ["C", 0.3333, 0.3333, 0.5436], ["C", 0.5, 0.6667, 0.5436], ["C", 0.5, 0.1667, 0.5436], ["C", 0.6667, 0.5, 0.5436], ["C", 0.8333, 0.8333, 0.5436], ["C", 0.6667, 1.0, 0.5436], ["C", 0.8333, 0.3333, 0.5436], ["C", 0.0, 0.6667, 0.5436], ["C", 0.0, 0.1667, 0.5436], ["Si", 0.1667, 0.5, 0.5012], ["Si", 0.3333, 0.8333, 0.5012], ["Si", 0.1667, 1.0, 0.5012], ["Si", 0.3333, 0.3333, 0.5012], ["Si", 0.5, 0.6667, 0.5012], ["Si", 0.5, 0.1667, 0.5012], ["Si", 0.6667, 0.5, 0.5012], ["Si", 0.8333, 0.8333, 0.5012], ["Si", 0.6667, 1.0, 0.5012], ["Si", 0.8333, 0.3333, 0.5012], ["Si", 0.0, 0.6667, 0.5012], ["Si", 0.0, 0.1667, 0.5012], ["C", 0.1667, 0.6667, 0.4871], ["C", 0.3333, 0.0, 0.4871], ["C", 0.1667, 0.1667, 0.4871], ["C", 0.3333, 0.5, 0.4871], ["C", 0.5, 0.8333, 0.4871], ["C", 0.5, 0.3333, 0.4871], ["C", 0.6667, 0.6667, 0.4871], ["C", 0.8333, 0.0, 0.4871], ["C", 0.6667, 0.1667, 0.4871], ["C", 0.8333, 0.5, 0.4871], ["C", 0.0, 0.8333, 0.4871], ["C", 0.0, 0.3333, 0.4871], ["Si", 0.1667, 0.6667, 0.4448], ["Si", 0.3333, 0.0, 0.4448], ["Si", 0.1667, 0.1667, 0.4448], ["Si", 0.3333, 0.5, 0.4448], ["Si", 0.5, 0.8333, 0.4448], ["Si", 0.5, 0.3333, 0.4448], ["Si", 0.6667, 0.6667, 0.4448], ["Si", 0.8333, 0.0, 0.4448], ["Si", 0.6667, 0.1667, 0.4448], ["Si", 0.8333, 0.5, 0.4448], ["Si", 0.0, 0.8333, 0.4448], ["Si", 0.0, 0.3333, 0.4448], ["C", 1.0, 0.5, 0.4308], ["C", 0.1667, 0.8333, 0.4308], ["C", 0.0, 0.0, 0.4308], ["C", 0.1667, 0.3333, 0.4308], ["C", 0.3333, 0.6667, 0.4308], ["C", 0.3333, 0.1667, 0.4308], ["C", 0.5, 0.5, 0.4308], ["C", 0.6667, 0.8333, 0.4308], ["C", 0.5, 1.0, 0.4308], ["C", 0.6667, 0.3333, 0.4308], ["C", 0.8333, 0.6667, 0.4308], ["C", 0.8333, 0.1667, 0.4308], ["Si", 1.0, 0.5, 0.3884], ["Si", 0.1667, 0.8333, 0.3884], ["Si", 0.0, 0.0, 0.3884], ["Si", 0.1667, 0.3333, 0.3884], ["Si", 0.3333, 0.6667, 0.3884], ["Si", 0.3333, 0.1667, 0.3884], ["Si", 0.5, 0.5, 0.3884], ["Si", 0.6667, 0.8333, 0.3884], ["Si", 0.5, 1.0, 0.3884], ["Si", 0.6667, 0.3333, 0.3884], ["Si", 0.8333, 0.6667, 0.3884], ["Si", 0.8333, 0.1667, 0.3884], ["C", 0.1667, 0.6667, 0.3742], ["C", 0.3333, 0.0, 0.3742], ["C", 0.1667, 0.1667, 0.3742], ["C", 0.3333, 0.5, 0.3742], ["C", 0.5, 0.8333, 0.3742], ["C", 0.5, 0.3333, 0.3742], ["C", 0.6667, 0.6667, 0.3742], ["C", 0.8333, 0.0, 0.3742], ["C", 0.6667, 0.1667, 0.3742], ["C", 0.8333, 0.5, 0.3742], ["C", 0.0, 0.8333, 0.3742], ["C", 0.0, 0.3333, 0.3742], ["H", 0.1667, 0.6667, 0.3503], ["H", 0.3333, 0.0, 0.3503], ["H", 0.1667, 0.1667, 0.3503], ["H", 0.3333, 0.5, 0.3503], ["H", 0.5, 0.8333, 0.3503], ["H", 0.5, 0.3333, 0.3503], ["H", 0.6667, 0.6667, 0.3503], ["H", 0.8333, 0.0, 0.3503], ["H", 0.6667, 0.1667, 0.3503], ["H", 0.8333, 0.5, 0.3503], ["H", 0.0, 0.8333, 0.3503], ["H", 0.0, 0.3333, 0.3503], ["Si", 0.0016, 0.4985, 0.0011], ["Si", 0.1656, 0.829, 0.0018], ["Si", 0.0005, 0.9954, 0.0009], ["Si", 0.1704, 0.3351, 0.0006], ["Si", 0.3327, 0.6667, 0.0015], ["Si", 0.3328, 0.1626, 0.9988], ["Si", 0.4956, 0.4999, 0.9981], ["Si", 0.6711, 0.8348, 0.9992], ["Si", 0.4978, 0.9918, 0.9965], ["Si", 0.6704, 0.3392, 0.9968], ["Si", 0.8348, 0.6644, 0.0013], ["Si", 0.8368, 0.1665, 0.9998], ["C", 0.1661, 0.6648, 0.015], ["C", 0.335, 0.997, 0.0133], ["C", 0.167, 0.1659, 0.0134], ["C", 0.3332, 0.5003, 0.0149], ["C", 0.503, 0.8321, 0.0134], ["C", 0.5002, 0.3331, 0.0116], ["C", 0.6663, 0.6652, 0.0131], ["C", 0.8355, 0.0003, 0.0139], ["C", 0.6659, 0.1658, 0.0105], ["C", 0.8356, 0.4989, 0.0141], ["C", 0.0005, 0.831, 0.0154], ["C", 0.0013, 0.3324, 0.0141], ["Si", 0.1662, 0.6663, 0.0571], ["Si", 0.3343, 0.9997, 0.0559], ["Si", 0.1667, 0.1666, 0.0561], ["Si", 0.3336, 0.5, 0.0567], ["Si", 0.501, 0.8333, 0.056], ["Si", 0.5001, 0.3333, 0.0552], ["Si", 0.6658, 0.6662, 0.0559], ["Si", 0.8336, 0.0, 0.0564], ["Si", 0.6657, 0.1663, 0.0549], ["Si", 0.8335, 0.4995, 0.0564], ["Si", 0.0001, 0.8329, 0.0571], ["Si", 0.0001, 0.3331, 0.0566], ["C", 0.1667, 0.5, 0.0704], ["C", 0.3333, 0.8333, 0.0704], ["C", 0.1667, 1.0, 0.0704], ["C", 0.3333, 0.3333, 0.0704], ["C", 0.5, 0.6667, 0.0704], ["C", 0.5, 0.1667, 0.0704], ["C", 0.6667, 0.5, 0.0704], ["C", 0.8333, 0.8333, 0.0704], ["C", 0.6667, 1.0, 0.0704], ["C", 0.8333, 0.3333, 0.0704], ["C", 0.0, 0.6667, 0.0704], ["C", 0.0, 0.1667, 0.0704], ["Si", 0.1667, 0.5, 0.1128], ["Si", 0.3333, 0.8333, 0.1128], ["Si", 0.1667, 1.0, 0.1128], ["Si", 0.3333, 0.3333, 0.1128], ["Si", 0.5, 0.6667, 0.1128], ["Si", 0.5, 0.1667, 0.1128], ["Si", 0.6667, 0.5, 0.1128], ["Si", 0.8333, 0.8333, 0.1128], ["Si", 0.6667, 1.0, 0.1128], ["Si", 0.8333, 0.3333, 0.1128], ["Si", 0.0, 0.6667, 0.1128], ["Si", 0.0, 0.1667, 0.1128], ["C", 0.1667, 0.6667, 0.127], ["C", 0.3333, 0.0, 0.127], ["C", 0.1667, 0.1667, 0.127], ["C", 0.3333, 0.5, 0.127], ["C", 0.5, 0.8333, 0.127], ["C", 0.5, 0.3333, 0.127], ["C", 0.6667, 0.6667, 0.127], ["C", 0.8333, 0.0, 0.127], ["C", 0.6667, 0.1667, 0.127], ["C", 0.8333, 0.5, 0.127], ["C", 0.0, 0.8333, 0.127], ["C", 0.0, 0.3333, 0.127], ["Si", 0.1667, 0.6667, 0.1693], ["Si", 0.3333, 0.0, 0.1693], ["Si", 0.1667, 0.1667, 0.1693], ["Si", 0.3333, 0.5, 0.1693], ["Si", 0.5, 0.8333, 0.1693], ["Si", 0.5, 0.3333, 0.1693], ["Si", 0.6667, 0.6667, 0.1693], ["Si", 0.8333, 0.0, 0.1693], ["Si", 0.6667, 0.1667, 0.1693], ["Si", 0.8333, 0.5, 0.1693], ["Si", 0.0, 0.8333, 0.1693], ["Si", 0.0, 0.3333, 0.1693], ["C", 1.0, 0.5, 0.1832], ["C", 0.1667, 0.8333, 0.1832], ["C", 0.0, 0.0, 0.1832], ["C", 0.1667, 0.3333, 0.1832], ["C", 0.3333, 0.6667, 0.1832], ["C", 0.3333, 0.1667, 0.1832], ["C", 0.5, 0.5, 0.1832], ["C", 0.6667, 0.8333, 0.1832], ["C", 0.5, 1.0, 0.1832], ["C", 0.6667, 0.3333, 0.1832], ["C", 0.8333, 0.6667, 0.1832], ["C", 0.8333, 0.1667, 0.1832], ["Si", 1.0, 0.5, 0.2257], ["Si", 0.1667, 0.8333, 0.2257], ["Si", 0.0, 0.0, 0.2257], ["Si", 0.1667, 0.3333, 0.2257], ["Si", 0.3333, 0.6667, 0.2257], ["Si", 0.3333, 0.1667, 0.2257], ["Si", 0.5, 0.5, 0.2257], ["Si", 0.6667, 0.8333, 0.2257], ["Si", 0.5, 1.0, 0.2257], ["Si", 0.6667, 0.3333, 0.2257], ["Si", 0.8333, 0.6667, 0.2257], ["Si", 0.8333, 0.1667, 0.2257], ["C", 0.1667, 0.6667, 0.2398], ["C", 0.3333, 0.0, 0.2398], ["C", 0.1667, 0.1667, 0.2398], ["C", 0.3333, 0.5, 0.2398], ["C", 0.5, 0.8333, 0.2398], ["C", 0.5, 0.3333, 0.2398], ["C", 0.6667, 0.6667, 0.2398], ["C", 0.8333, 0.0, 0.2398], ["C", 0.6667, 0.1667, 0.2398], ["C", 0.8333, 0.5, 0.2398], ["C", 0.0, 0.8333, 0.2398], ["C", 0.0, 0.3333, 0.2398], ["H", 0.1667, 0.6667, 0.2638], ["H", 0.3333, 0.0, 0.2638], ["H", 0.1667, 0.1667, 0.2638], ["H", 0.3333, 0.5, 0.2638], ["H", 0.5, 0.8333, 0.2638], ["H", 0.5, 0.3333, 0.2638], ["H", 0.6667, 0.6667, 0.2638], ["H", 0.8333, 0.0, 0.2638], ["H", 0.6667, 0.1667, 0.2638], ["H", 0.8333, 0.5, 0.2638], ["H", 0.0, 0.8333, 0.2638], ["H", 0.0, 0.3333, 0.2638], ["Al", 0.1653, 0.9838, 0.9476], ["Al", 0.8153, 0.799, 0.943], ["O", 0.784, 0.5504, 0.8552], ["O", 0.3851, 0.0872, 0.8106], ["O", 0.6998, 0.8539, 0.9621], ["O", 0.5933, 0.5892, 0.7531], ["O", 0.0769, 0.7538, 0.8117], ["O", 0.9201, 0.7913, 0.7522], ["O", 0.726, 0.6423, 0.9167], ["O", 0.1585, 0.3946, 0.7508], ["Al", 0.947, 0.8121, 0.8243], ["Al", 0.6999, 0.1885, 0.8882], ["O", 0.8524, 0.2388, 0.8623], ["Al", 0.8081, 0.0575, 0.9301], ["O", 0.9966, 0.5189, 0.648], ["O", 0.5345, 0.0194, 0.7531], ["Al", 0.771, 0.5063, 0.9327], ["O", 0.1777, 0.3572, 0.9632], ["O", 0.3517, 0.9838, 0.7054], ["O", 0.1384, 0.9526, 0.9109], ["O", 0.7823, 0.4801, 0.7568], ["Al", 0.9408, 0.6457, 0.878], ["O", 0.1785, 0.4288, 0.8597], ["O", 0.0703, 0.6047, 0.8623], ["O", 0.208, 0.5597, 0.8047], ["O", 0.5743, 0.1614, 0.8587], ["O", 0.4901, 0.2698, 0.7624], ["Al", 0.7162, 0.0736, 0.7315], ["O", 0.0984, 0.1267, 0.7564], ["O", 0.6745, 0.8447, 0.6488], ["O", 0.0602, 0.2383, 0.7041], ["Al", 0.5254, 0.8683, 0.7719], ["O", 0.6341, 0.1301, 0.702], ["O", 0.5235, 0.9022, 0.8126], ["O", 0.7008, 0.2, 0.8023], ["O", 0.9601, 0.6094, 0.9166], ["O", 0.8556, 0.9336, 0.9144], ["Al", 0.5428, 0.0805, 0.8224], ["O", 0.3601, 0.473, 0.7086], ["O", 0.1443, 0.8435, 0.6524], ["Ga", 0.6156, 0.3711, 0.8661], ["Al", 0.0284, 0.2651, 0.8749], ["O", 0.5663, 0.3877, 0.8232], ["O", 0.3339, 0.1701, 0.6516], ["O", 0.6361, 0.4175, 0.7037], ["O", 0.4635, 0.5933, 0.82], ["Al", 0.2253, 0.6154, 0.8835], ["O", 0.3629, 0.7285, 0.86], ["O", 0.9714, 0.6739, 0.7014], ["Al", 0.5894, 0.6432, 0.8941], ["O", 0.5062, 0.5033, 0.6506], ["O", 0.7052, 0.3509, 0.9018], ["O", 0.4885, 0.9866, 0.6507], ["Al", 0.4622, 0.8532, 0.9279], ["O", 0.6511, 0.6808, 0.6997], ["O", 0.6933, 0.8862, 0.7609], ["Ga", 0.2602, 0.0674, 0.6843], ["O", 0.6928, 0.3734, 0.9611], ["Al", 0.2131, 0.5685, 0.7643], ["Al", 0.7455, 0.7533, 0.768], ["Al", 0.5048, 0.7588, 0.839], ["O", 0.9997, 0.9679, 0.9639], ["O", 0.6446, 0.0263, 0.9108], ["Al", 0.4902, 0.6438, 0.7249], ["O", 0.6432, 0.7523, 0.8605], ["O", 0.9209, 0.4351, 0.808], ["O", 0.9483, 0.2313, 0.9123], ["Al", 0.8643, 0.2602, 0.8236], ["Ga", 0.0139, 0.9746, 0.8882], ["O", 0.1723, 0.3417, 0.6513], ["Al", 0.1309, 0.6678, 0.9392], ["Ga", 0.6304, 0.5857, 0.8355], ["O", 0.0646, 0.9865, 0.8085], ["O", 0.5183, 0.4741, 0.8749], ["Ga", 0.2064, 0.9388, 0.7985], ["O", 0.5151, 0.8218, 0.7041], ["O", 0.8831, 0.3892, 0.7015], ["Al", 0.6734, 0.8442, 0.686], ["Al", 0.6083, 0.4357, 0.7422], ["O", 0.8666, 0.1789, 0.9627], ["O", 0.4764, 0.6849, 0.9174], ["Al", 0.7075, 0.3054, 0.6866], ["Al", 0.0762, 0.9658, 0.7406], ["Al", 0.6494, 0.5454, 0.6744], ["O", 0.8391, 0.6683, 0.9644], ["O", 0.979, 0.208, 0.8105], ["Al", 0.2157, 0.2875, 0.7277], ["O", 0.9658, 0.8147, 0.8632], ["O", 0.332, 0.6479, 0.6516], ["Al", 0.2679, 0.4947, 0.675], ["O", 0.1508, 0.5234, 0.7], ["O", 0.1762, 0.4981, 0.9184], ["Al", 0.0309, 0.3524, 0.9429], ["O", 0.2775, 0.7671, 0.9134], ["O", 0.8032, 0.0084, 0.7033], ["O", 0.4718, 0.5083, 0.9622], ["O", 0.0626, 0.13, 0.8666], ["Al", 0.2774, 0.4581, 0.8252], ["O", 0.3992, 0.6939, 0.7564], ["O", 0.0706, 0.9524, 0.7014], ["O", 0.8532, 0.1716, 0.6513], ["Al", 0.9888, 0.8138, 0.6727], ["Al", 0.9436, 0.6376, 0.7408], ["Al", 0.9473, 0.1187, 0.6753], ["Al", 0.4, 0.0879, 0.7398], ["Al", 0.4269, 0.2723, 0.8003], ["O", 0.068, 0.5925, 0.7543], ["Al", 0.3419, 0.5381, 0.9432], ["O", 0.4871, 0.9603, 0.9606], ["O", 0.0166, 0.4985, 0.9631], ["O", 0.3103, 0.1891, 0.7192], ["Al", 0.091, 0.1582, 0.7951], ["Al", 0.4828, 0.9582, 0.6879], ["O", 0.8495, 0.2443, 0.7487], ["Al", 0.8114, 0.3477, 0.7753], ["O", 0.2743, 0.2998, 0.8058], ["O", 0.2288, 0.96, 0.7581], ["O", 0.8231, 0.6722, 0.6531], ["O", 0.7749, 0.7265, 0.8066], ["Al", 0.0132, 0.361, 0.723], ["O", 0.155, 0.8187, 0.964], ["O", 0.9835, 0.9924, 0.6528], ["O", 0.6752, 0.3521, 0.6515], ["Al", 0.075, 0.5901, 0.8224], ["O", 0.3093, 0.1365, 0.963], ["O", 0.3151, 0.664, 0.9647], ["Al", 0.0185, 0.5519, 0.6844]]}, "definitions": "The barrier for holes is the channel's valence edge less the insulator's, and that for electrons is the insulator's conduction edge less the channel's. By our own rule, the glass's valence edge passes over one filled level for every 20 anions, which in oxides usually puts it 0.2 to 0.7 eV under the highest, and with nitrogen can put it further. Its conduction edge passes over up to as many empty levels that are spread over fewer than ten atoms.", "notes_on_the_results": {"known_limit": "Against 12 measured cases on GaN and SiC, ten of this method's conduction edges were within about 0.8 eV, as often high as low. MgO's was about 3 eV too low, and that of an oxide of Al and Ti 1.5 eV too high. So a change in the barrier for electrons between insulators was no better than predicting none. "}, "run_times": ["r²SCAN and HSE06 on the channel's crystal (8 atoms): 8 s on 16 vCPUs (Intel Xeon).", "melt, quench and vibrations of the glass with PET-MAD, 6 runs (125 atoms): 2,882 to 3,469 s each on 4 vCPUs (AMD EPYC).", "r²SCAN relaxation of the glass in the DFT code, 6 runs (125 atoms): 82 to 259 s each on 16 vCPUs (AMD EPYC).", "levels of the glass in the DFT code, once with HSE06 and twice with dielectric-dependent PBE0, 6 runs (125 atoms): 186 to 327 s each on 16 vCPUs (AMD EPYC).", "melt and quench of the insulator on the channel with PET-MAD, 10 runs (295 atoms): 742 to 1,776 s each on 16 vCPUs (AMD EPYC, Intel Xeon).", "r²SCAN relaxation of the stack in the DFT code, 10 runs (391 atoms): 136 to 363 s each on 16 vCPUs (AMD EPYC, Intel Xeon)."]}